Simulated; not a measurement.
{"material": "amorphous Zr₇₀Sr₃₀ oxynitride with 20% N", "family": "amorphous high-κ oxides", "design": {"base": "Zr", "second": "Sr", "second_percent": 30, "third": null, "third_percent": 0, "fourth": null, "fourth_percent": 0, "nitrogen": 20}, "nominal_atomic_percent": {"N": 12.14, "O": 48.57, "Sr": 11.79, "Zr": 27.5}, "method": "One cell of this glass, which learned potentials quenched from the melt and DFT then relaxed. One cell's values scatter about the glass's. Springs kept the hot anions from pairing. So fast a quench leaves more disorder than a real glass has, and the composition may really crystallise or unmix. VASP then calculated the cells in r²SCAN+rVV10 at one k-point, without spin. A cell counts as relaxed if no force is over 0.15 eV/Å. A learned potential proposes how the ions follow a strain or a field, and directions in which it slides are pinned. That can leave one cell's modulus a fifth too high. The moduli are Voigt's averages, an upper bound. Neighbours are counted within 1.32 times the cation's usual distance to its three nearest anions, and their means are over the cations. The mean bond length averages each kind of bond's median. The formation energy is from the elements' crystals and molecules, whose runs had their own cutoff and k-meshes, with no correction. The electrons' responses are plain r²SCAN's. The spectrum is of independent electrons on a finer mesh, with the empty bands raised by HSE06's shift. Tauc's line is fitted where α is 30,000 to 200,000 per cm, and no gap is given where it ends well below the cells' lowest transitions. The index is at 633 nm, from ε∞ in a finite field, with that spectrum's dispersion.", "check_against_measurements": {"summary": "Against measurements on dense films and bulk glasses of oxides and oxynitrides, this method's mean error, and its root-mean-square error in a change, were: density 1% low and 5% (45 cases); Young's modulus 18% low and 21% (29 cases); index 1% high and 3% (34 cases); dielectric constant κ 3% low and 37% (76 cases); Tauc gap 13% low and 23% (31 cases, and 1 with no value). Over amorphous materials of all sorts, they were 1% high and 2% for 50 bond lengths, and 1% high and 13% for 53 coordination numbers. No formation energy or thermal conductivity was compared.", "properties": {"density": {"bar": "met", "least_change_taken_as_resolved": "12%"}, "Young's modulus": {"bar": "missed, with an error in a change of 21% (23% among films), against a bar of 11% and 64% for predicting no change", "least_change_taken_as_resolved": "26%"}, "refractive index": {"bar": "missed, with an error in a change of 4.1% among films, against a bar of 3.5% and 19% for predicting no change", "least_change_taken_as_resolved": "7%"}, "dielectric constant κ": {"bar": "missed, with an error in a change of 37% (45% among films), against a bar of 15% and 90% for predicting no change", "least_change_taken_as_resolved": "57%"}, "Tauc gap": {"bar": "missed, with an error in a change of 23%, against a bar of 9% and 39% for predicting no change", "least_change_taken_as_resolved": "26%"}, "mean bond length": {"bar": "missed, with an error in a change of 2.7% among films, against a bar of 2% and 22% for predicting no change", "least_change_taken_as_resolved": "4%"}, "mean coordination number": {"bar": "missed, with an error in a change of 13% (15% among films), against a bar of 10% and 69% for predicting no change", "least_change_taken_as_resolved": "17%"}}}, "known_limit": "In the comparison with measurements, five of nine films with much La or Zr had a calculated κ of 1.6 to 1.8 times the measured one, though two of LaLuO₃ had a third too little. So a rise in κ that comes from adding either may not be real.", "atoms_in_the_cell": {"N": 12, "O": 48, "Sr": 12, "Zr": 27}, "density_g_per_cm3": 5.082, "youngs_modulus_gpa": 100.049, "mean_coordination": 6.026, "mean_bond_length_angstrom": 2.29, "formation_energy_ev_per_atom": -3.129, "static_dielectric_constant": 20.662, "refractive_index": 2.175, "tauc_gap_ev": 3.989, "bulk_modulus_gpa": 83.644, "shear_modulus_gpa": 38.461, "electronic_dielectric_constant": 4.504, "hse06_gap_between_levels_at_gamma_ev": 3.62, "failures": [], "structure_from_the_learned_potential": {"cubic_cell_side_angstrom": 11.354, "positions_angstrom": {"N": [[9.766, 1.057, 7.047], [11.226, 4.648, 8.577], [7.159, 5.804, 3.037], [7.016, 5.137, 5.772], [0.331, 3.981, 3.17], [10.339, 10.722, 9.775], [2.225, 9.746, 10.129], [5.641, 4.245, 9.198], [2.446, 5.271, 9.265], [8.054, 6.163, 8.632], [2.879, 2.988, 2.712], [7.439, 9.008, 10.15]], "O": [[0.062, 6.714, 6.482], [11.286, 5.312, 11.291], [1.147, 2.266, 6.269], [3.268, 0.673, 1.989], [3.067, 6.435, 0.574], [4.842, 7.065, 9.321], [4.344, 6.749, 4.068], [6.392, 11.323, 5.468], [6.313, 2.432, 7.057], [9.046, 9.247, 7.813], [8.688, 3.844, 2.279], [4.664, 9.803, 7.801], [2.649, 9.638, 5.263], [5.154, 4.294, 2.353], [0.522, 2.048, 9.185], [10.955, 9.46, 5.578], [1.03, 10.783, 7.809], [5.754, 6.173, 0.293], [1.141, 7.064, 4.029], [4.734, 9.396, 11.041], [6.638, 2.814, 0.839], [3.991, 3.347, 11.249], [4.56, 3.504, 5.051], [3.716, 1.947, 8.625], [0.935, 3.057, 0.498], [6.866, 9.531, 1.723], [4.872, 9.872, 3.615], [2.363, 7.846, 7.504], [9.33, 3.566, 11.053], [8.872, 3.521, 8.426], [6.049, 1.218, 2.894], [10.13, 3.915, 5.672], [1.229, 0.293, 0.45], [2.113, 4.657, 5.386], [10.982, 7.407, 9.452], [7.767, 2.577, 4.3], [3.831, 1.035, 4.902], [10.385, 1.823, 1.94], [2.68, 9.461, 1.956], [7.432, 8.746, 4.626], [10.097, 8.628, 0.548], [9.733, 6.204, 4.191], [1.295, 0.801, 3.797], [8.292, 6.138, 0.062], [8.096, 0.445, 0.604], [4.825, 0.715, 0.085], [8.64, 0.078, 3.248], [6.638, 0.699, 9.608]], "Sr": [[7.022, 10.746, 7.693], [8.65, 7.677, 2.392], [8.866, 7.391, 6.291], [10.342, 1.54, 4.502], [10.24, 10.849, 1.351], [8.914, 1.55, 9.862], [4.81, 7.968, 1.836], [4.893, 8.516, 5.621], [0.992, 7.669, 0.283], [3.058, 0.255, 7.052], [2.595, 5.419, 2.661], [3.713, 4.09, 7.366]], "Zr": [[3.678, 8.714, 9.063], [7.166, 4.307, 7.747], [4.113, 5.347, 10.556], [5.528, 5.218, 4.186], [6.563, 10.551, 11.256], [3.213, 10.62, 0.395], [7.959, 1.801, 2.163], [10.593, 3.893, 1.382], [9.518, 8.859, 9.93], [0.921, 6.445, 8.284], [0.852, 0.01, 9.753], [8.462, 4.616, 4.346], [2.512, 2.724, 4.677], [6.918, 10.381, 3.675], [6.846, 7.009, 10.029], [3.104, 10.779, 3.65], [5.993, 1.907, 5.174], [1.387, 1.771, 1.981], [4.63, 2.334, 1.688], [1.109, 3.886, 10.034], [0.202, 5.239, 4.762], [10.842, 2.801, 7.375], [10.478, 10.57, 7.278], [7.003, 4.84, 1.264], [5.205, 2.229, 9.817], [1.174, 8.275, 5.586], [9.535, 5.147, 9.818]]}}, "structure_relaxed_by_dft": {"cubic_cell_side_angstrom": 11.33, "positions_angstrom": {"N": [[9.683, 1.032, 7.043], [11.224, 4.622, 8.551], [7.144, 5.801, 3.025], [6.981, 5.136, 5.764], [0.359, 3.916, 3.194], [10.313, 10.681, 9.741], [2.192, 9.685, 10.105], [5.66, 4.246, 9.211], [2.453, 5.27, 9.249], [8.053, 6.166, 8.598], [2.892, 2.97, 2.719], [7.415, 8.994, 10.126]], "O": [[0.054, 6.696, 6.457], [11.275, 5.299, 11.291], [1.07, 2.258, 6.209], [3.263, 0.672, 1.974], [3.074, 6.437, 0.589], [4.834, 7.026, 9.278], [4.324, 6.746, 4.068], [6.365, 11.309, 5.46], [6.271, 2.438, 7.058], [9.024, 9.21, 7.796], [8.673, 3.853, 2.279], [4.673, 9.784, 7.793], [2.654, 9.62, 5.258], [5.146, 4.291, 2.33], [0.487, 2.036, 9.168], [10.922, 9.432, 5.562], [1.036, 10.785, 7.767], [5.741, 6.187, 0.302], [1.134, 7.038, 4.003], [4.716, 9.369, 11.015], [6.636, 2.795, 0.805], [3.969, 3.34, 11.218], [4.543, 3.508, 5.034], [3.685, 1.988, 8.606], [0.948, 3.051, 0.501], [6.846, 9.528, 1.723], [4.86, 9.851, 3.61], [2.363, 7.823, 7.482], [9.309, 3.571, 11.053], [8.861, 3.515, 8.43], [6.044, 1.226, 2.893], [10.081, 3.93, 5.682], [1.225, 0.293, 0.437], [2.11, 4.664, 5.402], [10.919, 7.323, 9.448], [7.768, 2.573, 4.296], [3.812, 1.04, 4.904], [10.342, 1.823, 1.919], [2.669, 9.435, 1.958], [7.408, 8.729, 4.621], [10.07, 8.597, 0.55], [9.72, 6.185, 4.151], [1.266, 0.764, 3.767], [8.279, 6.132, 0.045], [8.095, 0.435, 0.599], [4.812, 0.708, 0.071], [8.631, 0.077, 3.244], [6.636, 0.704, 9.591]], "Sr": [[7.031, 10.747, 7.665], [8.63, 7.668, 2.387], [8.862, 7.384, 6.255], [10.317, 1.504, 4.506], [10.222, 10.812, 1.347], [8.911, 1.549, 9.861], [4.803, 7.957, 1.851], [4.898, 8.507, 5.614], [0.991, 7.653, 0.309], [3.095, 0.241, 7.053], [2.6, 5.411, 2.665], [3.759, 4.135, 7.338]], "Zr": [[3.671, 8.678, 9.037], [7.164, 4.312, 7.741], [4.109, 5.341, 10.552], [5.514, 5.219, 4.166], [6.539, 10.54, 11.227], [3.195, 10.587, 0.392], [7.966, 1.8, 2.143], [10.583, 3.891, 1.394], [9.491, 8.811, 9.907], [0.917, 6.42, 8.261], [0.85, 11.328, 9.717], [8.44, 4.604, 4.34], [2.496, 2.734, 4.672], [6.897, 10.37, 3.664], [6.821, 6.997, 10.0], [3.089, 10.769, 3.645], [5.977, 1.915, 5.16], [1.381, 1.759, 1.976], [4.632, 2.319, 1.672], [1.134, 3.853, 10.009], [0.202, 5.229, 4.754], [10.789, 2.788, 7.357], [10.448, 10.544, 7.266], [6.988, 4.827, 1.243], [5.203, 2.229, 9.788], [1.18, 8.259, 5.567], [9.531, 5.147, 9.799]]}}, "run_times": ["melt and quench on the learned potential PET-MAD-S 1.6 (with VASP's single points, to correct its pressure), 6 runs (97 to 102 atoms): 6,695 to 14,755 s each on 4 vCPUs (AMD EPYC).", "r²SCAN+rVV10 relaxation in VASP, 6 runs (97 to 102 atoms): 287 to 1,631 s each on 16 vCPUs (AMD EPYC, Intel Xeon).", "r²SCAN response to a field in VASP, 4 runs (97 to 102 atoms): 1,456 to 3,047 s each on 16 vCPUs (AMD EPYC, Intel Xeon).", "r²SCAN+rVV10 force constants in VASP, 4 runs (97 to 102 atoms): 453 to 1,046 s each on 16 vCPUs (AMD EPYC, Intel Xeon).", "r²SCAN+rVV10 elastic constants in VASP, 6 runs (97 to 102 atoms): 936 to 1,121 s each on 16 vCPUs (AMD EPYC, Intel Xeon).", "HSE06 levels in VASP, 4 runs (97 to 102 atoms): 264 to 392 s each on 16 vCPUs (AMD EPYC, Intel Xeon).", "r²SCAN optical spectrum in VASP, 4 runs (97 to 102 atoms): 677 to 1,105 s each on 16 vCPUs (AMD EPYC, Intel Xeon)."]}